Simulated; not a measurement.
{"formula": "K11LiMn4O16", "space_group": "I-42m", "property": "infrared spectrum", "method": {"name": "r²SCAN+U (U = 1.7 eV on Mn), from the harmonic vibrations at Γ and the Born charges, with those charges from Berry phases, and with the electronic permittivity in HSE06", "program": "dft", "known_error": "In our tests of r²SCAN on 200 measured infrared and Raman lines of 41 crystals, half of the frequencies were within 1.6% and nine in ten within 7%, soft ones worst, but no intensity was compared with a measurement; none of those tests was on a magnet."}, "notes": ["In our tests HSE06's electronic permittivity was 5% below the measured one in MnO, and 7 to 25% below PBEsol+U's in four oxides.", "By symmetry, the optical modes are 12A1 + 8B1, seen in Raman spectra alone; 15B2 + 25E, seen in both Raman and infrared spectra; and 8A2, seen in neither.", "Only a few kinds of bond are examined in naming a mode's motion, so it may also stretch others.", "The magnetic order has less symmetry than the atoms, and the modes are averaged over its domains, so any splitting that it causes is left out.", "The lines are at their harmonic, transverse frequencies, and a negative one is imaginary. Stability away from Γ wasn't calculated. Intensities are areas, averaged over directions and for a mole of the formula as it's written. A relative one has the largest as 100, and is null where symmetry forbids the line. Brackets give the direction of the field that is absorbed. Only the main shares of the kinetic energy are given.", "The remaining notes are on the crystal's structure and ground state.", "In our tests on oxides, the gap in r²SCAN with a U missed measured ones by 0.5 eV on average, and was about as often too wide as too narrow.", "r²SCAN+U can choose the wrong magnetic order, or give one to a crystal that really has none."], "caution": "Some of these results are doubtful; see the notes after them.", "structure": {"cell": {"a": 7.876, "c": 17.187}, "sites": [["K", "2a", 0, 0, 0], ["K", "4c", 0, 0.5, 0], ["K", "4d", 0, 0.5, 0.25], ["K", "4e", 0, 0, 0.2123], ["K", "8i", 0.197, 0.197, 0.3776], ["Li", "2b", 0, 0, 0.5], ["Mn", "8i", 0.2415, 0.2415, 0.1254], ["O", "8i", 0.1428, 0.1428, 0.5612], ["O", "8i", 0.21, 0.21, 0.7189], ["O", "16j", 0.0315, 0.2769, 0.1129]], "relaxed_in": "r²SCAN+U (U = 1.7 eV on Mn)", "starting_structure": "a measured one from the Crystallography Open Database"}, "values": {"infrared_active_lines": 40, "strongest_line_cm-1": null, "as_calculated_for_the_unstable_structure": {"strongest_line_cm-1": 766, "its_intensity_km_per_mol": 3290, "total_intensity_km_per_mol": 14006, "highest_polar_longitudinal_frequency_cm-1": 857, "lines": [{"frequency_cm-1": -30, "symmetry": "E (⊥ c)", "relative_intensity": 0, "raman_active": true, "kinetic_energy": "O 69%, K 24%", "motion": "turns MnO₄ groups"}, {"frequency_cm-1": 22, "symmetry": "E (⊥ c)", "relative_intensity": 2, "raman_active": true, "kinetic_energy": "K 83%, O 15%"}, {"frequency_cm-1": 42, "symmetry": "A2", "relative_intensity": null, "raman_active": false, "kinetic_energy": "O 57%, K 35%"}, {"frequency_cm-1": 58, "symmetry": "B2 (∥ c)", "relative_intensity": 8, "raman_active": true, "kinetic_energy": "O 49%, K 43%"}, {"frequency_cm-1": 66, "symmetry": "A1", "relative_intensity": null, "raman_active": true, "kinetic_energy": "O 71%, K 18%"}, {"frequency_cm-1": 69, "symmetry": "E (⊥ c)", "relative_intensity": 1, "raman_active": true, "kinetic_energy": "K 73%, O 26%"}, {"frequency_cm-1": 80, "symmetry": "A1", "relative_intensity": null, "raman_active": true, "kinetic_energy": "K 93%"}, {"frequency_cm-1": 86, "symmetry": "E (⊥ c)", "relative_intensity": 0, "raman_active": true, "kinetic_energy": "O 45%, Mn 32%, K 23%", "motion": "shifts MnO₄ groups"}, {"frequency_cm-1": 89, "symmetry": "B1", "relative_intensity": null, "raman_active": true, "kinetic_energy": "K 43%, O 33%, Mn 24%"}, {"frequency_cm-1": 96, "symmetry": "E (⊥ c)", "relative_intensity": 0, "raman_active": true, "kinetic_energy": "K 60%, O 33%"}, {"frequency_cm-1": 97, "symmetry": "A2", "relative_intensity": null, "raman_active": false, "kinetic_energy": "O 80%", "motion": "turns MnO₄ groups"}, {"frequency_cm-1": 100, "symmetry": "B1", "relative_intensity": null, "raman_active": true, "kinetic_energy": "K 82%"}, {"frequency_cm-1": 104, "symmetry": "B2 (∥ c)", "relative_intensity": 2, "raman_active": true, "kinetic_energy": "K 81%, O 17%"}, {"frequency_cm-1": 108, "symmetry": "E (⊥ c)", "relative_intensity": 0, "raman_active": true, "kinetic_energy": "K 67%, O 24%"}, {"frequency_cm-1": 115, "symmetry": "E (⊥ c)", "relative_intensity": 0, "raman_active": true, "kinetic_energy": "K 57%, O 38%"}, {"frequency_cm-1": 117, "symmetry": "A1", "relative_intensity": null, "raman_active": true, "kinetic_energy": "K 42%, Mn 33%, O 25%", "motion": "shifts MnO₄ groups"}, {"frequency_cm-1": 118, "symmetry": "E (⊥ c)", "relative_intensity": 0, "raman_active": true, "kinetic_energy": "K 70%"}, {"frequency_cm-1": 121, "symmetry": "A2", "relative_intensity": null, "raman_active": false, "kinetic_energy": "O 53%, K 24%, Mn 23%"}, {"frequency_cm-1": 122, "symmetry": "B2 (∥ c)", "relative_intensity": 0, "raman_active": true, "kinetic_energy": "K 77%, O 23%"}, {"frequency_cm-1": 124, "symmetry": "B1", "relative_intensity": null, "raman_active": true, "kinetic_energy": "O 91%", "motion": "turns MnO₄ groups"}, {"frequency_cm-1": 125, "symmetry": "B2 (∥ c)", "relative_intensity": 4, "raman_active": true, "kinetic_energy": "K 85%"}, {"frequency_cm-1": 129, "symmetry": "E (⊥ c)", "relative_intensity": 4, "raman_active": true, "kinetic_energy": "K 75%, O 23%"}, {"frequency_cm-1": 130, "symmetry": "B2 (∥ c)", "relative_intensity": 0, "raman_active": true, "kinetic_energy": "K 72%"}, {"frequency_cm-1": 131, "symmetry": "E (⊥ c)", "relative_intensity": 0, "raman_active": true, "kinetic_energy": "K 89%"}, {"frequency_cm-1": 132, "symmetry": "A2", "relative_intensity": null, "raman_active": false, "kinetic_energy": "K 74%, O 25%"}, {"frequency_cm-1": 133, "symmetry": "A1", "relative_intensity": null, "raman_active": true, "kinetic_energy": "K 86%"}, {"frequency_cm-1": 143, "symmetry": "E (⊥ c)", "relative_intensity": 32, "raman_active": true, "kinetic_energy": "K 66%, O 24%"}, {"frequency_cm-1": 145, "symmetry": "B2 (∥ c)", "relative_intensity": 3, "raman_active": true, "kinetic_energy": "K 50%, O 27%, Mn 21%"}, {"frequency_cm-1": 147, "symmetry": "B1", "relative_intensity": null, "raman_active": true, "kinetic_energy": "K 66%, O 24%"}, {"frequency_cm-1": 159, "symmetry": "E (⊥ c)", "relative_intensity": 0, "raman_active": true, "kinetic_energy": "K 69%, O 28%"}, {"frequency_cm-1": 165, "symmetry": "A1", "relative_intensity": null, "raman_active": true, "kinetic_energy": "O 45%, K 35%, Mn 19%"}, {"frequency_cm-1": 176, "symmetry": "B1", "relative_intensity": null, "raman_active": true, "kinetic_energy": "O 93%", "motion": "turns MnO₄ groups"}, {"frequency_cm-1": 180, "symmetry": "E (⊥ c)", "relative_intensity": 2, "raman_active": true, "kinetic_energy": "K 77%, O 18%"}, {"frequency_cm-1": 180, "symmetry": "B2 (∥ c)", "relative_intensity": 0, "raman_active": true, "kinetic_energy": "K 84%"}, {"frequency_cm-1": 187, "symmetry": "E (⊥ c)", "relative_intensity": 0, "raman_active": true, "kinetic_energy": "K 57%, O 38%"}, {"frequency_cm-1": 199, "symmetry": "A1", "relative_intensity": null, "raman_active": true, "kinetic_energy": "O 44%, Mn 34%, K 23%", "motion": "shifts MnO₄ groups"}, {"frequency_cm-1": 204, "symmetry": "E (⊥ c)", "relative_intensity": 9, "raman_active": true, "kinetic_energy": "K 50%, O 41%"}, {"frequency_cm-1": 209, "symmetry": "B2 (∥ c)", "relative_intensity": 6, "raman_active": true, "kinetic_energy": "K 54%, O 30%, Mn 15%"}, {"frequency_cm-1": 214, "symmetry": "A2", "relative_intensity": null, "raman_active": false, "kinetic_energy": "K 54%, O 39%"}, {"frequency_cm-1": 302, "symmetry": "E (⊥ c)", "relative_intensity": 0, "raman_active": true, "kinetic_energy": "O 93%", "motion": "bends MnO₄ groups"}, {"frequency_cm-1": 313, "symmetry": "A1", "relative_intensity": null, "raman_active": true, "kinetic_energy": "O 89%", "motion": "bends MnO₄ groups"}, {"frequency_cm-1": 318, "symmetry": "B2 (∥ c)", "relative_intensity": 0, "raman_active": true, "kinetic_energy": "O 95%", "motion": "bends MnO₄ groups"}, {"frequency_cm-1": 322, "symmetry": "A2", "relative_intensity": null, "raman_active": false, "kinetic_energy": "O 89%", "motion": "bends MnO₄ groups"}, {"frequency_cm-1": 324, "symmetry": "E (⊥ c)", "relative_intensity": 0, "raman_active": true, "kinetic_energy": "O 75%, Mn 22%", "motion": "bends MnO₄ groups"}, {"frequency_cm-1": 325, "symmetry": "B1", "relative_intensity": null, "raman_active": true, "kinetic_energy": "O 83%, Mn 16%", "motion": "bends MnO₄ groups"}, {"frequency_cm-1": 326, "symmetry": "E (⊥ c)", "relative_intensity": 1, "raman_active": true, "kinetic_energy": "O 91%", "motion": "bends MnO₄ groups"}, {"frequency_cm-1": 335, "symmetry": "E (⊥ c)", "relative_intensity": 8, "raman_active": true, "kinetic_energy": "O 69%, Mn 29%", "motion": "bends MnO₄ groups"}, {"frequency_cm-1": 337, "symmetry": "B2 (∥ c)", "relative_intensity": 5, "raman_active": true, "kinetic_energy": "O 69%, Mn 29%", "motion": "bends MnO₄ groups"}, {"frequency_cm-1": 344, "symmetry": "B1", "relative_intensity": null, "raman_active": true, "kinetic_energy": "O 91%", "motion": "bends MnO₄ groups"}, {"frequency_cm-1": 348, "symmetry": "E (⊥ c)", "relative_intensity": 13, "raman_active": true, "kinetic_energy": "O 73%, Mn 17%", "motion": "bends MnO₄ groups"}, {"frequency_cm-1": 353, "symmetry": "A2", "relative_intensity": null, "raman_active": false, "kinetic_energy": "O 85%", "motion": "bends MnO₄ groups"}, {"frequency_cm-1": 353, "symmetry": "A1", "relative_intensity": null, "raman_active": true, "kinetic_energy": "O 82%, Mn 17%", "motion": "bends MnO₄ groups"}, {"frequency_cm-1": 368, "symmetry": "B2 (∥ c)", "relative_intensity": 12, "raman_active": true, "kinetic_energy": "O 77%", "motion": "bends MnO₄ groups"}, {"frequency_cm-1": 380, "symmetry": "A1", "relative_intensity": null, "raman_active": true, "kinetic_energy": "O 82%, Mn 18%", "motion": "bends MnO₄ groups"}, {"frequency_cm-1": 454, "symmetry": "E (⊥ c)", "relative_intensity": 17, "raman_active": true, "kinetic_energy": "Li 85%"}, {"frequency_cm-1": 469, "symmetry": "B2 (∥ c)", "relative_intensity": 7, "raman_active": true, "kinetic_energy": "Li 86%"}, {"frequency_cm-1": 766, "symmetry": "E (⊥ c)", "relative_intensity": 100, "raman_active": true, "kinetic_energy": "O 73%, Mn 27%", "motion": "stretches Mn–O antisymmetrically"}, {"frequency_cm-1": 780, "symmetry": "A2", "relative_intensity": null, "raman_active": false, "kinetic_energy": "O 72%, Mn 28%", "motion": "stretches Mn–O antisymmetrically"}, {"frequency_cm-1": 780, "symmetry": "B2 (∥ c)", "relative_intensity": 82, "raman_active": true, "kinetic_energy": "O 72%, Mn 28%", "motion": "stretches Mn–O antisymmetrically"}, {"frequency_cm-1": 785, "symmetry": "E (⊥ c)", "relative_intensity": 16, "raman_active": true, "kinetic_energy": "O 72%, Mn 28%", "motion": "stretches Mn–O antisymmetrically"}, {"frequency_cm-1": 792, "symmetry": "A1", "relative_intensity": null, "raman_active": true, "kinetic_energy": "O 73%, Mn 27%", "motion": "stretches Mn–O antisymmetrically"}, {"frequency_cm-1": 794, "symmetry": "B1", "relative_intensity": null, "raman_active": true, "kinetic_energy": "O 72%, Mn 28%", "motion": "stretches Mn–O antisymmetrically"}, {"frequency_cm-1": 801, "symmetry": "E (⊥ c)", "relative_intensity": 74, "raman_active": true, "kinetic_energy": "O 74%, Mn 26%", "motion": "stretches Mn–O antisymmetrically"}, {"frequency_cm-1": 804, "symmetry": "B2 (∥ c)", "relative_intensity": 11, "raman_active": true, "kinetic_energy": "O 74%, Mn 26%", "motion": "stretches Mn–O antisymmetrically"}, {"frequency_cm-1": 815, "symmetry": "A1", "relative_intensity": null, "raman_active": true, "kinetic_energy": "O 96%", "motion": "stretches Mn–O"}, {"frequency_cm-1": 821, "symmetry": "B2 (∥ c)", "relative_intensity": 0, "raman_active": true, "kinetic_energy": "O 99%", "motion": "stretches Mn–O symmetrically"}, {"frequency_cm-1": 821, "symmetry": "E (⊥ c)", "relative_intensity": 1, "raman_active": true, "kinetic_energy": "O 98%", "motion": "stretches Mn–O symmetrically"}, {"frequency_cm-1": 864, "symmetry": "A1", "relative_intensity": null, "raman_active": true, "kinetic_energy": "O 78%, Mn 22%", "motion": "stretches Mn–O antisymmetrically"}]}}, "ground_state": {"method": "r²SCAN+U", "program": "dft", "energy_above_hull_meV_per_atom": 7, "magnetic_order": "antiferromagnetic", "kind_of_order_is_decided_in_this_method": false}, "notes_on_the_results": {"notes": ["The second strongest line, at 780 cm⁻¹, is 82% as strong as the strongest, so a small error could make them change places. No line or strength counts as a value, since the structure is unstable.", "The Born charges, as means over directions and each element's atoms, are 1.20 for K, 1.44 for Li, 2.96 for Mn and −1.66 for O. A line's dipole needn't follow from the mean Born charges, since their principal values run from 0.92 to 1.44 for K and from −3.08 to −0.99 for O.", "An imaginary frequency means that in r²SCAN+U the crystal would distort along that vibration. Moving the atoms along the vibration at 30i cm⁻¹ would lower the space group to Cm or C2, or further, depending on how its components are combined.", "The remaining notes are on the crystal's structure and ground state.", "The magnetic order is undecided, since the lowest states are too close to rank with confidence.", "The gap depends on the order: in r²SCAN+U and on the same k-points, another state, with a net moment of 4.0 μB per formula unit, has a gap that is 0.13 eV narrower."]}, "run_times": {"this_property": ["r²SCAN+U finite-difference Γ-point phonons with their ground state (32 atoms, 32 k-points, spin-polarised): 59 min on 16 vCPUs (Intel Xeon).", "r²SCAN+U single point with Berry-phase polarisation, 51 runs (32 atoms, 4×4×4 k-mesh, spin-polarised): 41 s to 2.0 min each on 16 vCPUs, summing to 70 min.", "HSE06 single point (32 atoms, 9 k-points, spin-polarised): 8.4 min on 16 vCPUs (Intel Xeon).", "HSE06 DFPT permittivity and Born charges with their ground state (32 atoms, 9 k-points, further k-points of its own for the field's response, spin-polarised): 14 min on 32 vCPUs (Intel Xeon).", "Together these used 44 vCPU-hours."]}}